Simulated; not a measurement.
{"formula": "CdFePa2O8", "space_group": "I-4", "property": "relaxed structure and formation energy", "method": {"name": "r²SCAN", "program": "dft", "known_error": "On compounds of Pa to Cm in our tests, with or without rVV10, it missed over 50 measured formation enthalpies by 0.07 to 0.08 eV per atom and 147 volumes by 2.2% on average. Its competing phases and elements may have used any of our builds. Put on one zero, their energies agreed within 0.13 meV per atom in nine of ten, but about one magnetic run in fifty ended in another state."}, "notes": ["A learned potential took the relaxation's first steps, and DFT finished it. No distortion of lower symmetry was looked for, except any that an order of spins or orbitals brings, so the crystal may be unstable against one.", "The values with spin–orbit coupling rest on a further run, with no atom moved and the spins started along c. All the others leave it out. With Pa to Cm we haven't tested the coupling's effect on the formation energy against measurement, and it can differ much between functionals and between programs.", "The hull is built from a list of measured and predicted phases of these elements, in the same method. Most of those were relaxed by a learned potential and then loosely by DFT, which in a few left the potential's cell as it was.", "In our tests the cohesive energies of 22 transition metals missed by 0.4 eV per atom on average, and a compound carries its elements' errors in proportion.", "In our tests the cohesive energies of Th to Cm missed by up to 1 eV per atom.", "A label such as Pa1 counts that element's sites, in the structure's order.", "Our list of phases has no other structure of this formula, so none was compared.", "Few compounds of Pa have been made, so a missing competing phase is likelier than usual.", "Protactinium has no stable isotope, so this crystal is radioactive.", "Its gap is called direct or indirect in the zone of the magnetic cell, which is twice as large as the crystal's primitive cell and folds its bands.", "With spin–orbit coupling a gap in r²SCAN is usually too narrow, so it needn't be nearer the real one than the gap without.", "r²SCAN can choose the wrong magnetic order, or give one to a crystal that really has none."], "caution": "Some of these results are doubtful; see the notes after them.", "values": {"formation_energy_eV_per_atom": -2.762, "energy_above_hull_meV_per_atom": 91, "cohesive_energy_eV_per_atom": 6.2, "band_gap_eV": 0.88, "gap_is_direct": false, "least_direct_gap_eV": 0.92, "density_g_per_cm3": 8.19, "volume_Å3_per_atom": 12.82, "magnetic_order": "antiferromagnetic", "kind_of_order_is_decided_in_this_method": true, "net_moment_μB_per_formula_unit": 0.0, "formation_energy_with_spin_orbit_eV_per_atom": -2.779, "band_gap_with_spin_orbit_eV": 0.77, "dimensions_of_bonding": 3, "is_polar": false, "nearest_neighbours_Å": {"Fe–O": 1.81, "Pa–O": 2.14, "Cd–O": 2.18}, "neighbours": {"Cd": "8 O (4 at 2.18 and 4 at 2.87 Å)", "Fe": "4 O at 1.81 Å [FeO₄ tetrahedron, angles 102 to 126°]", "Pa1": "8 O (4 at 2.14 and 4 at 2.52 Å) [distorted PaO₈ triangular dodecahedron]", "Pa2": "8 O (4 at 2.25 and 4 at 2.33 Å) [PaO₈ triangular dodecahedron]", "O1": "1 Fe at 1.81 Å, 2 Pa at 2.33 and 2.52 Å and 1 Cd at 2.87 Å", "O2": "2 Pa at 2.14 and 2.25 Å and 1 Cd at 2.18 Å"}, "shortest_distances_of_other_pairs_Å": {"Cd–Pa": 3.76, "Fe–Pa": 3.76, "Cd–Fe": 3.8, "Pa–Pa": 3.8}, "lowest_mixture_of_other_formulas": [{"formula": "CdPa2O6", "space_group": "Immm", "share_of_atoms": 0.75, "formation_energy_eV_per_atom": -3.33, "structure_is_by_analogy": true}, {"formula": "FeO2", "space_group": "P4_2/mnm", "share_of_atoms": 0.25, "formation_energy_eV_per_atom": -1.422, "structure_is_from": "our own calculations"}], "energy_above_that_mixture_meV_per_atom": 91}, "structure": {"cell": {"a": 5.32, "c": 10.865}, "sites": [["Cd", "2a", 0, 0, 0], ["Fe", "2c", 0, 0.5, 0.25], ["Pa", "2b", 0, 0, 0.5], ["Pa", "2d", 0, 0.5, 0.75], ["O", "8g", 0.1778, 0.2547, 0.325], ["O", "8g", 0.1843, 0.31, 0.588]], "relaxed_in": "r²SCAN", "before_relaxation": {"source": "a calculated one from the Alexandria database", "space_group": "I-4", "cell": {"a": 5.376, "c": 10.877}, "sites": [["Cd", "2a", 0, 0, 0], ["Fe", "2c", 0, 0.5, 0.25], ["Pa", "2b", 0, 0, 0.5], ["Pa", "2d", 0, 0.5, 0.75], ["O", "8g", 0.1862, 0.2495, 0.3361], ["O", "8g", 0.1927, 0.3041, 0.5936]]}}, "notes_on_the_results": {"notes": ["Through its 8 O, Cd shares edges with 8 Pa, and corners with 4 Fe. Through its 4 O, Fe shares corners with 4 Cd and 8 Pa. Through its 8 O, each Pa shares edges with 4 Cd and 4 Pa, and corners with 4 Fe.", "The formation energy is relative to hcp Cd, ferromagnetic bcc Fe, tetragonal Pa and O₂ molecules.", "Without a U, the gap in r²SCAN of a compound with moments on an open d shell can be several times too narrow."]}, "run_times": {"relaxation_and_ground_state": ["The learned potential PET-OMat, first guess at the structure, which DFT may not use (12 atoms): 9 s on 4 vCPUs (AMD EPYC).", "r²SCAN single point, 6 runs (12 atoms): from 9 s (75 k-points, light settings) to 67 s (256 k-points, spin-polarised) on 4 vCPUs, summing to 2.2 min.", "r²SCAN single point, 4 runs (24 atoms, spin-polarised): from 14 s (64 k-points, light settings) to 86 s (128 k-points) on 16 vCPUs, summing to 2.3 min.", "r²SCAN relaxation (12 atoms, 128 k-points, spin-polarised, 7 steps): 10 s on 16 vCPUs (AMD EPYC).", "r²SCAN single point with band energies, 4 runs (24 atoms, spin-polarised): from 34 s (40 k-points, bands at 16 k-points) to 3.0 min (128 k-points, bands at 234 k-points) on 16 vCPUs, summing to 7.1 min.", "r²SCAN+SOC single point with band energies, 2 runs (24 atoms, 40 k-points): 29 s (bands at 16 k-points) and 72 s (with a search for the band edges over many further k-points) on 16 vCPUs.", "Together these used 3.1 vCPU-hours."]}}